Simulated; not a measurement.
{"formula": "TaCl5", "space_group": "C2/m", "property": "relaxed structure and ground state", "method": {"name": "rVV10", "program": "VASP 6.6.1", "in_general": "The crystal is relaxed with density functional theory in VASP, a plane-wave PAW code, using rVV10, a nonlocal van der Waals functional, with spin. DFT starts from a learned potential's guess (PET-MAD or PET-OMat) where that lies near the starting structure, and from the starting structure too where the guess goes far. A few collinear magnetic orders are tried wherever a moment survives, and the relaxation keeps the starting symmetry unless such an order lowers it. All this is at 0 K, for perfectly ordered crystals, without zero-point energy, spin–orbit coupling or a Hubbard U. VASP gives the energies, forces and stresses, and our own optimiser moves the atoms and the cell, with the stress corrected for the finite cutoff."}, "values": {"volume_Å3_per_atom": 26.07, "density_g_per_cm3": 3.8, "formation_energy_eV_per_atom": -1.554, "band_gap_eV": 2.6, "least_direct_gap_eV": 2.61, "magnetic_order": "none"}, "structure": {"cell": {"a": 18.212, "b": 17.824, "c": 5.783, "beta": 90.49}, "sites": [["Ta", "4g", 0, 0.1115, 0], ["Ta", "8j", 0.1667, 0.3884, 0.4846], ["Cl", "4i", 0.0533, 0, 0.2317], ["Cl", "4i", 0.2801, 0, 0.744], ["Cl", "4i", 0.3866, 0, 0.2874], ["Cl", "8j", 0.0569, 0.1935, 0.2475], ["Cl", "8j", 0.0634, 0.4016, 0.2449], ["Cl", "8j", 0.1033, 0.0982, 0.7662], ["Cl", "8j", 0.1099, 0.3066, 0.7305], ["Cl", "8j", 0.2236, 0.3066, 0.2391], ["Cl", "8j", 0.2299, 0.0982, 0.2762]], "relaxed_in": "rVV10", "starting_structure": "a measured one from the Crystallography Open Database", "before_relaxation": {"space_group": "C2/m", "cell": {"a": 18.278, "b": 17.766, "c": 5.85, "beta": 90.62}, "sites": [["Ta", "4g", 0, 0.1106, 0], ["Ta", "8j", 0.1667, 0.3893, 0.4772], ["Cl", "4i", 0.052, 0, 0.225], ["Cl", "4i", 0.2806, 0, 0.7446], ["Cl", "4i", 0.3858, 0, 0.3014], ["Cl", "8j", 0.056, 0.1915, 0.2408], ["Cl", "8j", 0.0651, 0.4019, 0.244], ["Cl", "8j", 0.1021, 0.0974, 0.7735], ["Cl", "8j", 0.1109, 0.3089, 0.7155], ["Cl", "8j", 0.2226, 0.3087, 0.2389], ["Cl", "8j", 0.2316, 0.0976, 0.2893]]}}, "measured": ["Measured at 193 K: a = 18.278 Å, b = 17.766 Å, c = 5.850 Å and β = 90.62° (Rabe and Müller, Zeitschrift für Kristallographie - New Crystal Structures 215, 1, 2000; COD 8101222). The relaxed volume is 1.2% smaller. In the measured cell, the relaxed fractional coordinates put every atom within 0.10 Å of its measured place."], "notes_on_the_results": {"notes": ["Relaxed TaCl₅: space group C2/m, 36 atoms in the primitive cell, 26.07 Å³ per atom, 3.80 g/cm³", "Neighbours: Ta1 and Ta2 have 6 Cl at 2.29 to 2.58 Å [TaCl₆ octahedron, uneven bonds, angles 79 to 101°]. Cl1, Cl2 and Cl3 have 2 Ta at 2.58 Å (101° apart). Cl4, Cl5, Cl6, Cl7, Cl8 and Cl9 have 1 Ta at 2.29 to 2.34 Å. The shortest Ta–Ta distance is 3.97 Å.", "The strongest bonds, judged by their lengths, form separate Ta₂Cl₁₀ groups, and the shortest contact between those is Cl–Cl at 3.53 Å.", "Formation energy: −1.554 eV per atom, from bcc Ta (space group Im-3m) and Cl₂ molecules.", "Magnetism: no moments survive from a start with parallel spins.", "Band gap (rVV10): 2.60 eV, indirect, from Γ to a point near k = (0.41, 0, 0.18). At their nearest, the two edges' k-points lie 0.24 Å⁻¹ apart. The least direct gap is 2.61 eV, at Γ. Here k is in the reciprocal axes of the conventional cell."]}, "run_times": {"this_calculation": ["The learned potential PET-MAD, first guess at the structure, which DFT may not use (36 atoms): 17 s on 4 vCPUs (AMD EPYC).", "VASP, rVV10 single point (36 atoms, 4 k-points, spin-polarised, light settings): 2.9 min on 32 vCPUs (AMD EPYC).", "The learned potential PET-OMat, finite-difference Hessian to precondition DFT's relaxation, 2 runs (36 atoms): 13 s each on 4 vCPUs (AMD EPYC).", "VASP, rVV10 relaxation, 2 runs (36 atoms): 10 min (24 k-points, 3 steps) and 18 min (4 k-points, 9 steps) on 32 vCPUs (AMD EPYC).", "VASP, rVV10 single point with band energies (36 atoms, 12 k-points, bands at 62 k-points): 8.0 min on 32 vCPUs (AMD EPYC).", "Together these used 21 vCPU-hours."]}}